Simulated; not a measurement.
{"material": "ZnO with Mg on 66.7% of the cation sites, as a (0001) film at -3% biaxial strain", "wanted": "its permittivity, stiffness and piezoelectric constants", "series": ["ZnO with n Mg on cation sites, in a cell of 48 formula units, as a film at -3% strain: the number n changes", "ZnO with 32 Mg on cation sites, in a cell of 48 formula units, as a film: the strain changes"], "method": "Plane-wave PAW DFT in our DFT code, at 0 K, in a neutral periodic cell of 48 formula units, Mg32Zn16O48, with a smooth cutoff centred at 570 eV (510 in HSE06). Structures were searched with the learned potential PET-MAD, and relaxed on the forces of r²SCAN+rVV10. The cations are in one fixed quasi-random arrangement. The film is a bulk cell with no surfaces, whose plane is held at this strain from the same composition's stress-free wurtzite phase (positive is tensile). Its height is free. Values in r²SCAN, PBEsol and LDA are each relaxed again in that functional, on its own lattice. Gaps are between the last filled and the first empty level on four k-points that include Γ, after a search for lower electronic states, and HSE06's are on the r²SCAN+rVV10 structures. Optical permittivities and Born charges are by perturbation theory, on k-points that our DFT code refines. The ions' harmonic response, the stiffness and the Berry phases are by finite differences on a shifted 2×2×2 k-mesh.", "definitions": "Permittivities are relative and at fixed strain, stiffnesses are at fixed field, and piezoelectric constants are the proper ones. All are those of one domain, with no part from moving walls, hopping defects or a change of phase. Axis 3 is c, from a cation to the anion that it bonds along c, and the tensors are averaged about it. d33f = e33/C33 and e31f = e31 − e33·C13/C33 are a clamped film's, kt² = e33²/(e33² + ε₀·ε33·C33), and the sound speed is the longitudinal one at open circuit. Stiffnesses are the slopes of the stress in the strained state, and C13 is that of σ3. The effective polar frequency is that at which one vibration with all the Born charges' strength would give the ions' part of the permittivity. The shifts are means along axis 3, for a field or a strain along it, and linearity is tested only there. Coordinations are Hoppe's effective ones.", "known_errors": ["Mean errors of r²SCAN+rVV10 against measurements at room temperature, with marks that were set beforehand: undoped wurtzites' stiffness, 5% on 15 values (mark 10%); undoped wurtzites' piezoelectric constants, 17% on 6 values (mark 20%); undoped wurtzites' static permittivity, 8% on 5 values (mark 15%); d33 in wurtzite alloys other than AlScN, 57% on 4 values (mark 30%), which misses; their gain in d33, 37% on 6 changes with doping (mark 50%); wurtzites' optical permittivity, 12% on 11 values (mark 10%) and 37% on 5 changes with doping (mark 50%), which misses.", "For ZnO and its alloys alone, the sizes were off by these amounts: static permittivity +12 to +18% (2 values); constants e +9 to +43% (3 values); constants d +71 to +122% (2 values); stiffness −19 to +14% (5 values); optical permittivity +13 to +20% (7 values).", "Most alloys' measured values are films' or resonators', and laboratories differ by up to about half, so that error may not all be the method's. Strained films, GaN's piezoelectric constants and hosts other than AlN, GaN and ZnO weren't checked against measurements.", "Against denser k-meshes, in three alloys, the semilocal permittivities, stiffnesses and e33 moved by 0.2% at most, and the shears' e by under 2%.", "In 8 polar cells VASP, along our DFT code's patterns of shifts, differed on average by 12.6% in the ions' part of ε33, 1.2% in e33 and 0.3% in C33.", "In 12 nitride alloys, the standard deviation between two or three quasi-random arrangements was 0 to 8% in e33, 1 to 12% in d33f and 0 to 5% in ε33."], "phases": {"wurtzite": {"static_permittivity_33": {"r²SCAN+rVV10": 6.62, "r²SCAN": 6.68, "PBEsol": 7.16, "LDA": 6.8}, "static_permittivity_11": {"r²SCAN+rVV10": 5.97, "r²SCAN": 6.0, "PBEsol": 6.45, "LDA": 6.19}, "optical_permittivity_33": {"r²SCAN+rVV10": 3.26, "r²SCAN": 3.24, "PBEsol": 3.57, "LDA": 3.51}, "optical_permittivity_11": {"r²SCAN+rVV10": 3.17, "r²SCAN": 3.14, "PBEsol": 3.46, "LDA": 3.4}, "e33_C_per_m2": {"r²SCAN+rVV10": 1.15, "r²SCAN": 1.1, "PBEsol": 1.11, "LDA": 1.18}, "e31_C_per_m2": {"r²SCAN+rVV10": -0.74, "r²SCAN": -0.73, "PBEsol": -0.73, "LDA": -0.76}, "e15_C_per_m2": {"r²SCAN+rVV10": -0.6, "r²SCAN": -0.59, "PBEsol": -0.59, "LDA": -0.62}, "d33f_pm_per_V": {"r²SCAN+rVV10": 4.77, "r²SCAN": 4.6, "PBEsol": 4.88, "LDA": 4.82}, "e31f_C_per_m2": {"r²SCAN+rVV10": -1.25, "r²SCAN": -1.21, "PBEsol": -1.23, "LDA": -1.3}, "thickness_coupling_kt2_percent": {"r²SCAN+rVV10": 8.5, "r²SCAN": 7.9, "PBEsol": 7.9, "LDA": 8.6}, "C33_GPa": {"r²SCAN+rVV10": 240, "r²SCAN": 240, "PBEsol": 227, "LDA": 244}, "C11_GPa": {"r²SCAN+rVV10": 220, "r²SCAN": 220, "PBEsol": 207, "LDA": 221}, "C12_GPa": {"r²SCAN+rVV10": 129, "r²SCAN": 126, "PBEsol": 121, "LDA": 133}, "C13_GPa": {"r²SCAN+rVV10": 107, "r²SCAN": 104, "PBEsol": 101, "LDA": 112}, "C44_GPa": {"r²SCAN+rVV10": 39, "r²SCAN": 40, "PBEsol": 36, "LDA": 37}, "sound_speed_along_c_km_per_s": {"r²SCAN+rVV10": 8.17, "r²SCAN": 8.16, "PBEsol": 7.95, "LDA": 8.13}, "gap_eV": {"r²SCAN+rVV10": 2.94, "r²SCAN": 2.98, "PBEsol": 2.31, "LDA": 2.45, "HSE06": 4.19}, "lattice_constants_A": {"r²SCAN+rVV10": [3.16, 5.268], "r²SCAN": [3.165, 5.28], "PBEsol": [3.169, 5.288], "LDA": [3.132, 5.228]}, "what_explains_them_in_r²SCAN+rVV10": {"c_over_a": 1.667, "mean_u": 0.3725, "least_and_most_buckling_of_a_column_A": [0.67, 0.68], "volume_per_cation_site_A3": 22.77, "density_g_per_cm3": 3.938, "by_element": {"Mg": {"coordination": 4.0, "bond_A": 1.944, "bader_charge_e": 1.73, "born_charge_11_33_e": [1.85, 1.9], "shift_against_O_pm_per_MV_per_cm": 0.2, "shift_against_O_pm_per_percent_of_strain": 1.13}, "Zn": {"coordination": 4.0, "bond_A": 1.958, "bader_charge_e": 1.26, "born_charge_11_33_e": [1.9, 2.01], "shift_against_O_pm_per_MV_per_cm": 0.24, "shift_against_O_pm_per_percent_of_strain": 1.09}, "O": {"coordination": 4.0, "bond_A": 1.948, "bader_charge_e": -1.57, "born_charge_11_33_e": [-1.87, -1.94]}}, "mean_stress_in_the_plane_GPa": -6.7, "effective_polar_frequency_11_33_per_cm": [505, 479], "ions'_part_of_the_permittivity_33": {"linear": 3.35, "between fields of ±1 MV/cm": 3.35}, "with_the_ions_clamped": {"e33_C_per_m2": -0.38, "C33_GPa": 321}, "ions'_part_of_e33_C_per_m2": {"linear": 1.53, "between strains of ±0.5%": 1.53}}}}, "changes": {"from": "ZnO with Mg on 66.7% of the cation sites, as a (0001) film at 0% biaxial strain", "the wurtzite phase's static permittivity along c": {"r²SCAN+rVV10": -0.74, "r²SCAN": -0.72, "PBEsol": -0.79, "LDA": -0.76, "methods_agree_on_the_sign": "yes"}, "the wurtzite phase's e33, in C/m²": {"r²SCAN+rVV10": -0.51, "r²SCAN": -0.5, "PBEsol": -0.5, "LDA": -0.52, "methods_agree_on_the_sign": "yes"}, "the wurtzite phase's d33 with its plane clamped, in pm/V": {"r²SCAN+rVV10": -5.32, "r²SCAN": -4.96, "PBEsol": -5.41, "LDA": -5.41, "methods_agree_on_the_sign": "yes"}, "the wurtzite phase's thickness coupling kt², in %": {"r²SCAN+rVV10": -11.9, "r²SCAN": -11.0, "PBEsol": -11.2, "LDA": -12.0, "methods_agree_on_the_sign": "yes"}, "the wurtzite phase's C33, in GPa": {"r²SCAN+rVV10": 76, "r²SCAN": 73, "PBEsol": 70, "LDA": 78, "methods_agree_on_the_sign": "yes"}}, "r²SCAN+rVV10_structure_of_the_wurtzite_phase": {"cell_A": [[9.479, 0.0, 0.0], [0.0, 10.945, 0.0], [0.0, 0.0, 10.535]], "fractional_positions": {"Mg": "0.9994 0.0000 0.9998; 0.9994 0.1667 0.2488; 0.1670 0.4172 0.2482; 0.9996 0.0009 0.5012; 0.9988 0.1691 0.7492; 0.9994 0.4991 0.9985; 0.1666 0.7499 0.9995; 0.1656 0.9156 0.2516; 0.9993 0.4980 0.4994; 0.1660 0.7503 0.4998; 0.1654 0.9171 0.7503; 0.3330 0.9998 0.0000; 0.5008 0.2510 0.9998; 0.3346 0.1666 0.2491; 0.5000 0.4158 0.2493; 0.3328 0.0015 0.5010; 0.3333 0.1669 0.7496; 0.5021 0.4173 0.7506; 0.3345 0.5005 0.0007; 0.4988 0.7503 0.9996; 0.3333 0.6664 0.2516; 0.3331 0.4985 0.5002; 0.5016 0.7494 0.5004; 0.3323 0.6654 0.7507; 0.4992 0.9169 0.7500; 0.6673 0.9980 0.9980; 0.6660 0.1652 0.2486; 0.8335 0.4170 0.2476; 0.8347 0.7498 0.9973; 0.6682 0.6689 0.2493; 0.6683 0.4989 0.4985; 0.8343 0.9173 0.7491", "Zn": "0.1675 0.2493 0.0012; 0.1664 0.2519 0.4997; 0.1683 0.4164 0.7515; 0.0004 0.6665 0.2497; 0.0011 0.6660 0.7511; 0.5002 0.2509 0.5014; 0.4997 0.9162 0.2508; 0.8333 0.2493 0.0014; 0.6658 0.0004 0.5015; 0.8328 0.2509 0.4991; 0.6668 0.1674 0.7505; 0.8320 0.4183 0.7513; 0.6651 0.5001 0.0024; 0.8336 0.9163 0.2504; 0.8324 0.7482 0.4997; 0.6660 0.6664 0.7510", "O": "0.0012 0.0005 0.1858; 0.1669 0.2498 0.1881; 0.9999 0.1660 0.4348; 0.1665 0.4183 0.4341; 0.9998 0.0019 0.6871; 0.1667 0.2495 0.6865; 0.0002 0.1662 0.9351; 0.1675 0.4173 0.9382; 0.0001 0.4988 0.1842; 0.1683 0.7502 0.1860; 0.0008 0.6651 0.4368; 0.1662 0.9173 0.4378; 0.0007 0.4992 0.6852; 0.1677 0.7508 0.6861; 0.0008 0.6656 0.9374; 0.1662 0.9167 0.9368; 0.3313 0.0000 0.1865; 0.5005 0.2497 0.1854; 0.3335 0.1667 0.4352; 0.5005 0.4178 0.4355; 0.3326 0.0003 0.6872; 0.4993 0.2511 0.6879; 0.3353 0.1662 0.9359; 0.4992 0.4166 0.9360; 0.3340 0.5002 0.1868; 0.4997 0.7487 0.1859; 0.3335 0.6663 0.4380; 0.4983 0.9163 0.4381; 0.3355 0.4998 0.6862; 0.4981 0.7503 0.6866; 0.3330 0.6664 0.9367; 0.4994 0.9165 0.9360; 0.6665 0.9995 0.1840; 0.8326 0.2497 0.1878; 0.6661 0.1664 0.4342; 0.8337 0.4174 0.4333; 0.6665 0.9993 0.6881; 0.8328 0.2513 0.6855; 0.6659 0.1654 0.9376; 0.8325 0.4167 0.9372; 0.6663 0.5011 0.1891; 0.8339 0.7500 0.1832; 0.6657 0.6654 0.4348; 0.8338 0.9167 0.4373; 0.6661 0.5005 0.6839; 0.8336 0.7505 0.6869; 0.6664 0.6676 0.9379; 0.8341 0.9161 0.9348"}}, "run_times": ["one phase's search with PET-MAD, and its r²SCAN+rVV10 relaxations in our DFT code (96 atoms): 117 s on 4 vCPUs (AMD EPYC).", "one phase's search with PET-MAD, and its r²SCAN+rVV10 relaxations in our DFT code (96 atoms): 112 s on 8 vCPUs (AMD EPYC).", "one phase's r²SCAN+rVV10 relaxations in our DFT code as a clamped film, with starts and steps from PET-MAD (96 atoms): 92 s on 8 vCPUs (AMD EPYC).", "r²SCAN+rVV10 relaxations and responses to fields and strains, for 1 phase, in our DFT code (96 atoms): 115 s on one H200.", "the phases relaxed again in r²SCAN, in our DFT code, with steps from PET-MAD (96 atoms): 64 s on 8 vCPUs (AMD EPYC).", "r²SCAN relaxations and responses to fields and strains, for 1 phase, in our DFT code (96 atoms): 68 s on one H200.", "the phases relaxed again in PBEsol, in our DFT code, with steps from PET-MAD (96 atoms): 51 s on 8 vCPUs (AMD EPYC).", "PBEsol relaxations and responses to fields and strains, for 1 phase, in our DFT code (96 atoms): 76 s on one H200.", "the phases relaxed again in LDA, in our DFT code, with steps from PET-MAD (96 atoms): 89 s on 8 vCPUs (AMD EPYC).", "LDA relaxations and responses to fields and strains, for 1 phase, in our DFT code (96 atoms): 50 s on one H200.", "HSE06 single points in our DFT code, with a search for lower electronic states (96 atoms): 15 s on one H200."]}